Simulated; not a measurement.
{"formula": "CaMn(SeO4)2", "space_group": "I-4m2", "property": "phonon spectrum", "method": {"name": "harmonic phonons by finite displacements in r²SCAN+U", "program": "The DFT code for the forces and phonopy 4.13 for the dynamical matrices, with our own scripts for the force constants, their interpolation and the sums", "known_error": "In our tests of r²SCAN on magnetic insulators, mostly with a U, the highest optical frequency at Γ, without any longitudinal shift, was typically 1% from the measured one and at worst 35% (17 crystals), and the entropy, which lacks the spins' part, up to 22% too low (4). Those tests had phonopy's usual interpolation, and not this one, which hasn't been tested against measurement. It's least sure for the softest sound waves, which it can make too stiff or too soft, and so for the displacements, above all in layers, chains or molecules."}, "notes": ["The force constants are from frozen waves at 5 distinct wavevectors, on a superlattice that is at least 11 Å across.", "Its magnetic state has less symmetry than its space group, as has any distortion that comes with it, which can split modes, and where it makes two kinds of one named point, the softer is listed.", "The LO–TO splitting is from Born charges and ε∞ found by perturbation theory with PBEsol+U, on the crystal as relaxed in PBEsol+U, with a U of 3.9 eV on Mn, so the longitudinal modes and the highest frequency are less sure than the rest.", "The optical frequencies at Γ are without the shift of the longitudinal modes.", "The sums over the modes are given whether or not the crystal survives to each temperature, and leave out anharmonicity, thermal expansion and the spins' part.", "An instability between the calculated wavevectors could be missed, as could a weak one to a uniform strain.", "The Debye temperature is that of a Debye spectrum with the same mean frequency, and can lie far from the usual one, which rests on the sound waves.", "Wavevectors q are in the reciprocal axes of the conventional cell.", "The remaining notes are on the crystal's structure and ground state.", "In our tests on oxides of divalent Mn or Ni, the gap in r²SCAN with a U was mostly too narrow, by up to 1.8 eV.", "r²SCAN+U can choose the wrong magnetic order, or give one to a crystal that really has none."], "values": {"has_imaginary_modes": false, "highest_frequency_cm-1": 959, "optical_frequencies_at_gamma_cm-1": [56, 91, 91, 112, 112, 130, 144, 144, 172, 177, 232, 232, 244, 264, 264, 285, 326, 344, 344, 378, 417, 417, 433, 444, 486, 834, 834, 834, 858, 876, 876, 892, 912], "highest_longitudinal_frequency_at_gamma_cm-1": 958, "frequencies_at_zone_boundary_cm-1": {"q = (1/2, 0, 1/2)": [49, 68, 88, 105, 105, 108, 130, 145, 148, 169, 170, 171, 186, 212, 236, 250, 253, 271, 276, 306, 356, 371, 384, 400, 409, 418, 477, 496, 833, 837, 839, 856, 876, 889, 894, 952], "q = (0, 0, 1)": [57, 57, 99, 105, 105, 109, 128, 128, 144, 153, 153, 155, 169, 228, 228, 252, 252, 274, 289, 291, 345, 345, 400, 409, 423, 423, 462, 486, 831, 831, 832, 885, 886, 886, 891, 936], "q = (1/2, 1/2, 0)": [79, 89, 92, 101, 118, 119, 128, 138, 143, 156, 165, 169, 180, 200, 205, 228, 230, 283, 290, 295, 365, 384, 392, 406, 414, 417, 463, 489, 828, 834, 862, 872, 882, 894, 916, 916]}, "dispersion_cm-1": {"(ζ, 0, 0)": {"ζ = 0": [0, 0, 0, 56, 91, 98, 112, 116, 130, 144, 172, 174, 177, 232, 239, 244, 264, 279, 285, 326, 344, 377, 378, 417, 418, 433, 444, 485, 834, 834, 858, 864, 876, 892, 912, 921], "ζ = 1/2*": [38, 72, 97, 97, 113, 113, 118, 128, 142, 147, 165, 167, 171, 214, 226, 230, 249, 272, 289, 307, 348, 374, 395, 407, 421, 421, 460, 489, 834, 834, 845, 876, 881, 891, 901, 931], "ζ = 1": [57, 57, 99, 105, 105, 109, 128, 128, 144, 153, 153, 155, 169, 228, 228, 252, 252, 274, 289, 291, 345, 345, 400, 409, 423, 423, 462, 486, 831, 831, 832, 885, 886, 886, 891, 936]}, "(ζ, ζ, 0)": {"ζ = 0": [0, 0, 0, 56, 91, 98, 112, 116, 130, 144, 172, 174, 177, 232, 239, 244, 264, 279, 285, 326, 344, 377, 378, 417, 418, 433, 444, 485, 834, 834, 858, 864, 876, 892, 912, 921], "ζ = 1/4*": [52, 56, 73, 82, 107, 113, 114, 126, 135, 150, 167, 168, 173, 218, 222, 250, 254, 265, 288, 315, 353, 382, 392, 400, 416, 428, 456, 487, 830, 834, 860, 872, 874, 892, 914, 920], "ζ = 1/2": [79, 89, 92, 101, 118, 119, 128, 138, 143, 156, 165, 169, 180, 200, 205, 228, 230, 283, 290, 295, 365, 384, 392, 406, 414, 417, 463, 489, 828, 834, 862, 872, 882, 894, 916, 916]}, "(0, 0, ζ)": {"ζ = 0": [0, 0, 0, 56, 91, 91, 112, 112, 138, 144, 144, 177, 210, 232, 232, 244, 264, 264, 326, 344, 344, 345, 378, 417, 417, 433, 476, 492, 834, 834, 834, 873, 876, 876, 892, 958], "ζ = 1/2*": [55, 55, 91, 91, 91, 110, 110, 136, 153, 153, 162, 177, 200, 237, 237, 256, 260, 260, 280, 313, 352, 352, 384, 410, 410, 421, 478, 495, 833, 835, 835, 866, 876, 877, 892, 956], "ζ = 1": [57, 57, 99, 105, 105, 109, 128, 128, 144, 153, 153, 155, 169, 228, 228, 252, 252, 274, 289, 291, 345, 345, 400, 409, 423, 423, 462, 486, 831, 831, 832, 885, 886, 886, 891, 936]}}, "density_of_states": {"bin_width_cm-1": 50, "percent_of_modes": [1, 9, 15, 11, 8, 9, 3, 8, 8, 6, 0, 0, 0, 0, 0, 0, 7, 11, 3, 1]}, "mean_frequency_cm-1": 381, "mean_frequency_by_element_cm-1": {"Ca": 236, "Mn": 135, "Se": 340, "O": 440}, "debye_temperature_of_the_mean_frequency_K": 730, "widest_gap_cm-1": 332, "branch_groups": [{"branches": 26, "range_cm-1": [0, 433], "kinetic_energy_percent": {"O": 61, "Se": 17, "Mn": 11, "Ca": 11}}, {"branches": 1, "range_cm-1": [444, 479], "kinetic_energy_percent": {"O": 79, "Se": 20}}, {"branches": 1, "range_cm-1": [485, 496], "kinetic_energy_percent": {"O": 71, "Se": 25}}, {"branches": 8, "range_cm-1": [828, 959], "kinetic_energy_percent": {"O": 85, "Se": 15}}], "zero_point_energy_meV_per_atom": 70.8, "vibrational_free_energy_meV_per_atom": {"50 K": 71, "100 K": 69, "200 K": 58, "298 K": 39, "600 K": -53, "1000 K": -229}, "vibrational_entropy_J_per_K_mol_atoms": {"50 K": 1.8, "100 K": 6.2, "200 K": 14.7, "298 K": 21.5, "600 K": 36.0, "1000 K": 48.0}, "isochoric_heat_capacity_J_per_K_mol_atoms": {"50 K": 3.9, "100 K": 9.2, "200 K": 15.3, "298 K": 18.5, "600 K": 22.6, "1000 K": 24.0}, "isochoric_specific_heat_at_298_K_J_per_g_K": 0.583, "mean_on_site_force_constant_N_per_m": {"Ca": 148, "Mn": 71, "Se": 949, "O": 263}, "rms_displacement_along_one_axis_at_298_K_Å": {"Ca": 0.086, "Mn": 0.108, "Se": 0.081, "O": 0.118}, "rms_displacement_along_one_axis_at_0_K_Å": {"Ca": 0.046, "Mn": 0.051, "Se": 0.037, "O": 0.065}, "rms_displacement_by_axis_at_298_K_Å": {"Ca": {"c": 0.073, "perpendicular to c": 0.091}, "Mn": {"c": 0.087, "perpendicular to c": 0.118}, "Se": {"c": 0.068, "perpendicular to c": 0.087}, "O": {"c": 0.103, "perpendicular to c": 0.125}}}, "structure": {"cell": {"a": 7.098, "c": 6.198}, "sites": [["Ca", "2a", 0, 0, 0], ["Mn", "2c", 0, 0.5, 0.25], ["Se", "2b", 0, 0, 0.5], ["Se", "2d", 0, 0.5, 0.75], ["O", "8i", 0.1825, 0, 0.6647], ["O", "8i", 0.3224, 0, 0.0802]], "relaxed_in": "r²SCAN+U (U = 1.7 eV on Mn)", "starting_structure": "a calculated one from the Alexandria database"}, "ground_state": {"method": "r²SCAN+U", "program": "dft", "energy_above_hull_meV_per_atom": 65, "magnetic_order": "antiferromagnetic"}, "notes_on_the_results": {"notes": ["For the interpolation, each force constant, apart from the dipoles' part, which is summed by Ewald's method, is shared among its pair's periodic images, with weights that fall as the seventh power of their distance, and the shares are then adjusted to meet Born and Huang's conditions of rotational invariance and zero stress. That leaves the modes at the superlattice's own wavevectors as they were calculated.", "The zone's boundary is listed only where a wave doubles the cell. The softest mode there has 57% of its kinetic energy on O, 24% on Se and 12% on Ca, and moves the atoms mostly perpendicular to c. O moves furthest.", "The forces are those of its calculated antiferromagnetic order at 0 K.", "The dispersion's lines are in the reciprocal axes of the conventional cell, and run from Γ up to the wave that doubles the primitive cell. A point with * is interpolated, which is least sure for the lowest branches, and can make a real mode imaginary, or an imaginary one real. At ζ = 0 the longitudinal modes have their shift for that direction. The moments make some equivalent directions unlike. Each line is only one of those, and its indices don't say which."]}, "run_times": {"this_property": ["r²SCAN+U single point (24 atoms, 32 k-points, spin-polarised): 31 s on 4 vCPUs (AMD EPYC).", "r²SCAN+U single point, 86 runs (spin-polarised): from 9 s (24 atoms, 32 k-points) to 35 s (48 atoms, 16 k-points) on 16 vCPUs, summing to 23 min.", "PBEsol+U single point (24 atoms, 32 k-points, spin-polarised): 16 s on 4 vCPUs (AMD EPYC).", "PBEsol+U single point (24 atoms, 120 k-points, spin-polarised): 15 s on 16 vCPUs (AMD EPYC).", "PBEsol+U relaxation (24 atoms, 32 k-points, spin-polarised, 6 steps): 14 s on 16 vCPUs (AMD EPYC).", "PBEsol+U single point with band energies, 2 runs (24 atoms, 120 k-points, spin-polarised): 18 s (bands at 14 k-points) and 30 s (bands at 57 k-points) on 16 vCPUs (AMD EPYC).", "PBEsol+U DFPT permittivity and Born charges with their ground state (24 atoms, 32 k-points, further k-points of its own for the field's response, spin-polarised): 33 s on 16 vCPUs (AMD EPYC).", "phonopy, phonon spectrum and thermal properties from given force constants (12 atoms): 4 s on 4 vCPUs (AMD EPYC).", "phonopy, phonon spectrum and thermal properties from given force constants (12 atoms): 30 s on 1 vCPU (Intel Xeon).", "phonopy, phonon density of states from given force constants (12 atoms): 12 s on 1 vCPU (Intel Xeon).", "phonopy, phonon dispersion from given force constants (12 atoms): 1 s on 1 vCPU (Intel Xeon).", "Together these used 6.8 vCPU-hours."]}}